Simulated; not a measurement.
{"formula": "BaSrSiSe4", "space_group": "P2_1/m", "property": "effective masses", "method": {"name": "r²SCAN+rVV10 without spin–orbit coupling or phonons, as the bare bands' conductivity masses, averaged over each edge's carriers at 300 K", "program": "The DFT code and BoltzTraP2 26.3.1", "known_error": "In our tests against HSE06 with spin–orbit coupling, r²SCAN's mean masses were 8% off for the electrons of 12 semiconductors and 13% off for the holes of nine, which were mostly too light."}, "notes": ["A carrier's mass is the harmonic mean over directions.", "The distance to the next band is the least at one k-point, among the states within 0.1 eV of the edge.", "Coordinates of k are in the reciprocal axes of the conventional cell.", "The remaining notes are on the crystal's structure and ground state.", "The gap in r²SCAN+rVV10 is typically 20 to 30% too narrow, by our tests."], "values": {"electron_mass_mₑ": 0.92, "electron_masses_by_direction_mₑ": {"at 8° from c": 0.47, "along b": 1.6, "at 8° from the normal to the bc plane": 2.0}, "electron_density_of_states_mass_mₑ": 1.2, "effective_density_of_conduction_states_at_300_K_per_cm3": 3.4e+19, "conduction_bottom_at": "zone-boundary point k = (0.5, 0, 0)", "distance_to_the_next_conduction_band_eV": 0.15, "hole_mass_mₑ": 0.78, "hole_masses_by_direction_mₑ": {"along b": 0.3, "at 20° from [101]": 2.9, "at 5° from [10−1]": 6.7}, "hole_density_of_states_mass_mₑ": 1.5, "effective_density_of_valence_states_at_300_K_per_cm3": 4.5e+19, "valence_top_at": "Γ", "distance_to_the_next_valence_band_eV": 0.09}, "structure": {"cell": {"a": 6.903, "b": 6.992, "c": 8.829, "beta": 108.43}, "sites": [["Ba", "2e", 0.2241, 0.25, 0.4274], ["Sr", "2e", 0.2742, 0.25, 0.9484], ["Si", "2e", 0.7114, 0.25, 0.8029], ["Se", "2e", 0.8896, 0.25, 0.0659], ["Se", "2e", 0.9048, 0.25, 0.6362], ["Se", "4f", 0.5025, 0.0041, 0.2525]], "relaxed_in": "r²SCAN+rVV10", "starting_structure": "a calculated one from the Alexandria database"}, "ground_state": {"method": "r²SCAN+rVV10", "program": "dft", "energy_above_hull_meV_per_atom": 0, "magnetic_order": "none"}, "run_times": {"this_property": ["r²SCAN+rVV10 single point with band energies, 6 runs (14 atoms, 24 k-points): from 8 s (bands at 42 k-points) to 44 s (bands at 320 k-points) on 16 vCPUs, summing to 2.2 min.", "BoltzTraP2, band interpolation and Boltzmann transport (14 atoms, 7 bands, 736 irreducible k-points): 14 s on 4 vCPUs (AMD EPYC).", "Together these used 36 vCPU-minutes."]}}